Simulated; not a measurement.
{"formula": "Co2AlSi", "space_group": "P4/mmm", "property": "magnetic moments under pressure", "method": {"name": "r²SCAN, from cells of slightly less and more volume with the shape and atoms relaxed, at 0 K", "program": "dft", "known_error": "In our tests of r²SCAN on three strongly magnetic metals, the net moment's fall with pressure was within 12% of the measured one in two of them, but three times too small in YFe₂, and in 29 crystals whose d ln m/d ln V was 1 or more, another meta-GGA found no magnetic order in half, and typically differed by a factor of two in the rest."}, "notes": ["The remaining notes are on the crystal's structure and ground state.", "r²SCAN can give a metal moments that are too large, or that the real one lacks, and can choose the wrong order."], "values": {"log_moment_slope_with_log_volume": 1.02, "hydrostatic_bulk_modulus_GPa": 212}, "structure": {"cell": {"a": 2.783, "c": 5.623}, "sites": [["Co", "2g", 0, 0, 0.2673], ["Al", "1c", 0.5, 0.5, 0], ["Si", "1d", 0.5, 0.5, 0.5]], "relaxed_in": "r²SCAN", "starting_structure": "a calculated one from the Alexandria database"}, "ground_state": {"method": "r²SCAN", "program": "dft", "energy_above_hull_meV_per_atom": 0, "magnetic_order": "ferromagnetic"}, "notes_on_the_results": {"notes": ["With 2% less and more volume (steps of 0.02 in ln V), and the shape and atoms relaxed, in the same magnetic order, the pressure changes by +4.42 and −4.04 GPa, which is a bulk modulus of 212 GPa. Each 1% of volume changes a by 0.31% and c by 0.38%.", "The integral of the spin density's size, which is 0.44 μB per atom, changes by −2.03% when squeezed and by +2.05% when stretched, so d ln m/d ln V is 1.02. The net moment changes by −0.019 and +0.020 μB per formula unit."]}, "run_times": {"this_property": ["r²SCAN relaxation in a fixed cell, 5 runs (4 atoms, 4,624 k-points, spin-polarised): from 10 s (1 step) to 17 s (3 steps) on 16 vCPUs (AMD EPYC), summing to 67 s."]}}